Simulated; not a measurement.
{"formula": "YAu2Zn4", "space_group": "Cmmm", "property": "plasma frequency and Fermi velocity", "method": {"name": "r²SCAN", "program": "The DFT code and BoltzTraP2 26.3.1", "known_error": "In our tests on 28 metals, its plasma frequencies missed the measured ones by 13% in the median and were mostly too high, most of all in the magnets Fe and FeSn, at 1.7 and 2.6 times the measured."}, "notes": ["BoltzTraP2 interpolated the bands from 675 irreducible k-points. The sums over the Fermi surface are at 300 K, without spin–orbit coupling. The plasma frequency is Drude's, unscreened. All electrons are taken to have one mean free path λ, which isn't calculated. Correlations that make electrons heavier are left out."], "structure": {"cell": {"a": 3.923, "b": 16.551, "c": 3.835}, "sites": [["Y", "2a", 0, 0, 0], ["Au", "4j", 0, 0.4164, 0.5], ["Zn", "4i", 0, 0.3063, 0], ["Zn", "4j", 0, 0.1901, 0.5]], "relaxed_in": "r²SCAN", "starting_structure": "a calculated one from the Alexandria database"}, "values": {"plasma_frequency_eV": 6.44, "rms_fermi_velocity_1e5_m_per_s": 8.81, "resistivity_times_mean_free_path_1e-16_ohm_m2": 11.2, "lowest_plasma_frequency_eV": 4.77, "highest_plasma_frequency_eV": 7.15, "resistivity_times_mean_free_path_along_best_axis_1e-16_ohm_m2": 9.25, "resistivity_times_mean_free_path_along_worst_axis_1e-16_ohm_m2": 18.4}, "ground_state": {"method": "r²SCAN", "program": "dft", "energy_above_hull_meV_per_atom": 48, "magnetic_order": "none"}, "notes_on_the_results": {"notes": ["The plasma frequency is 7.15 eV along a, 7.10 along c and 4.77 along b, with a root mean square of 6.44. On their own k-mesh, these sums have 0.36 states per eV and atom at the Fermi level.", "The resistivity times λ is 9.25 × 10⁻¹⁶ Ω m² along a, 9.37 along c and 18.4 along b, with a harmonic mean of 11.2."]}, "run_times": {"this_property": ["r²SCAN single point with band energies (7 atoms, 360 k-points, bands at 110 k-points): 22 s on 4 vCPUs (Intel Xeon).", "r²SCAN single point with band energies, 4 runs (7 atoms, 360 k-points): from 9 s (bands at 675 k-points) to 17 s (bands at 292 k-points) on 16 vCPUs, summing to 49 s.", "BoltzTraP2, band interpolation and Boltzmann transport, 3 runs (7 atoms): from 13 s (5 bands, 110 irreducible k-points) to 14 s (6 bands, 675 irreducible k-points) on 4 vCPUs (Intel Xeon), summing to 41 s.", "Together these used 17 vCPU-minutes."]}}